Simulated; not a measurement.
{"formula": "C11H10BrNO2", "space_group": "P2_1", "property": "electric field gradients and quadrupole couplings", "method": {"name": "r²SCAN+rVV10", "program": "dft", "known_error": "In our tests on 74 crystals, 83 quadrupole couplings of various elements lay typically 10% from the measured ones, and within 25% four times in five, though small ones can be far off."}, "notes": ["The gradients are for atoms at rest. Vzz is the tensor's principal value of largest size. A coupling is the size of eQVzz/h, for the isotope's tabulated quadrupole moment Q (Stone, IAEA, INDC(NDS)-0833, 2021). A site's number counts its element's sites in the structure's order.", "Our tests had no ²H, and no ¹⁴N in a molecule. Where water or a CH₃, NH₃ or NH₄ group turns, a measured coupling is an average, and can be far smaller.", "The remaining notes are on the crystal's structure and ground state.", "In a crystal of molecules, the gap in r²SCAN+rVV10 was typically 35 to 45% narrower than by G₀W₀ in our tests."], "caution": "The crystal's structure or ground state is in some doubt; see the notes after the results.", "values": {"sites": {"C1": {"Vzz_1e21_V_per_m2": 2.45, "asymmetry": 0.56}, "C2": {"Vzz_1e21_V_per_m2": 3.34, "asymmetry": 0.05}, "C3": {"Vzz_1e21_V_per_m2": 3.48, "asymmetry": 0.67}, "C4": {"Vzz_1e21_V_per_m2": 3.35, "asymmetry": 0.28}, "C5": {"Vzz_1e21_V_per_m2": 3.27, "asymmetry": 0.06}, "C6": {"Vzz_1e21_V_per_m2": 4.88, "asymmetry": 0.18}, "C7": {"Vzz_1e21_V_per_m2": 3.31, "asymmetry": 0.06}, "C8": {"Vzz_1e21_V_per_m2": 2.32, "asymmetry": 0.66}, "C9": {"Vzz_1e21_V_per_m2": -0.96, "asymmetry": 0.79}, "C10": {"Vzz_1e21_V_per_m2": 3.25, "asymmetry": 0.06}, "C11": {"Vzz_1e21_V_per_m2": 3.47, "asymmetry": 0.65}, "H1": {"Vzz_1e21_V_per_m2": 2.71, "asymmetry": 0.03, "isotope": "2H", "quadrupole_coupling_size_MHz": 0.187, "highest_NQR_line_MHz": 0.142}, "H2": {"Vzz_1e21_V_per_m2": 2.67, "asymmetry": 0.06, "isotope": "2H", "quadrupole_coupling_size_MHz": 0.184, "highest_NQR_line_MHz": 0.141}, "H3": {"Vzz_1e21_V_per_m2": 2.72, "asymmetry": 0.04, "isotope": "2H", "quadrupole_coupling_size_MHz": 0.188, "highest_NQR_line_MHz": 0.143}, "H4": {"Vzz_1e21_V_per_m2": 2.82, "asymmetry": 0.04, "isotope": "2H", "quadrupole_coupling_size_MHz": 0.195, "highest_NQR_line_MHz": 0.148}, "H5": {"Vzz_1e21_V_per_m2": 2.88, "asymmetry": 0.04, "isotope": "2H", "quadrupole_coupling_size_MHz": 0.199, "highest_NQR_line_MHz": 0.151}, "H6": {"Vzz_1e21_V_per_m2": 2.71, "asymmetry": 0.04, "isotope": "2H", "quadrupole_coupling_size_MHz": 0.188, "highest_NQR_line_MHz": 0.142}, "H7": {"Vzz_1e21_V_per_m2": 2.71, "asymmetry": 0.05, "isotope": "2H", "quadrupole_coupling_size_MHz": 0.187, "highest_NQR_line_MHz": 0.143}, "H8": {"Vzz_1e21_V_per_m2": 2.82, "asymmetry": 0.04, "isotope": "2H", "quadrupole_coupling_size_MHz": 0.195, "highest_NQR_line_MHz": 0.149}, "H9": {"Vzz_1e21_V_per_m2": 2.72, "asymmetry": 0.03, "isotope": "2H", "quadrupole_coupling_size_MHz": 0.188, "highest_NQR_line_MHz": 0.142}, "H10": {"Vzz_1e21_V_per_m2": 2.88, "asymmetry": 0.03, "isotope": "2H", "quadrupole_coupling_size_MHz": 0.199, "highest_NQR_line_MHz": 0.151}, "O1": {"Vzz_1e21_V_per_m2": -15.7, "asymmetry": 0.05, "isotope": "17O", "quadrupole_coupling_size_MHz": 9.7, "highest_NQR_line_MHz": 2.91}, "O2": {"Vzz_1e21_V_per_m2": -15.5, "asymmetry": 0.02, "isotope": "17O", "quadrupole_coupling_size_MHz": 9.58, "highest_NQR_line_MHz": 2.87}, "N": {"Vzz_1e21_V_per_m2": -6.82, "asymmetry": 0.14, "isotope": "14N", "quadrupole_coupling_size_MHz": 3.37, "highest_NQR_line_MHz": 2.65}, "Br": {"Vzz_1e21_V_per_m2": 67.9, "asymmetry": 0.04, "Vzz_axis": "towards a neighbouring C", "isotope": "79Br", "quadrupole_coupling_size_MHz": 506, "highest_NQR_line_MHz": 253}}}, "structure": {"cell": {"a": 4.479, "b": 7.444, "c": 14.768, "beta": 89.85}, "sites": [["C", "2a", 0.0447, 0, 0.1969], ["C", "2a", 0.0721, 0.2719, 0.1138], ["C", "2a", 0.1076, 0.8585, 0.2644], ["C", "2a", 0.0847, 0.05, 0.7049], ["C", "2a", 0.1445, 0.7074, 0.9455], ["C", "2a", 0.139, 0.9074, 0.551], ["C", "2a", 0.1713, 0.1675, 0.1862], ["C", "2a", 0.1763, 0.4365, 0.861], ["C", "2a", 0.2028, 0.0697, 0.6086], ["C", "2a", 0.2745, 0.5385, 0.9332], ["C", "2a", 0.2652, 0.2545, 0.8297], ["H", "2a", 0.0967, 0.3714, 0.449], ["H", "2a", 0.1459, 0.5011, 0.2963], ["H", "2a", 0.0892, 0.1829, 0.5762], ["H", "2a", 0.1664, 0.4045, 0.1037], ["H", "2a", 0.2146, 0.7884, 1.0024], ["H", "2a", 0.2208, 0.9224, 0.4821], ["H", "2a", 0.2177, 0.9546, 0.7437], ["H", "2a", 0.3425, 0.2148, 0.2322], ["H", "2a", 0.4403, 0.1022, 0.609], ["H", "2a", 0.4463, 0.492, 0.979], ["O", "2a", 0.2932, 0.8563, 0.3242], ["O", "2a", 0.4525, 0.1537, 0.8609], ["N", "2a", 0.0873, 0.2176, 0.7546], ["Br", "2a", 0.3427, 0.6897, 0.5975]], "relaxed_in": "r²SCAN+rVV10", "starting_structure": "a measured one from the Crystallography Open Database"}, "ground_state": {"method": "r²SCAN+rVV10", "program": "dft", "energy_above_hull_meV_per_atom": 220, "magnetic_order": "none"}, "notes_on_the_results": {"notes": ["Among the atoms of Br, Vzz lies along 2 different directions.", "By Löwdin's projections, Br's p orbital along the axis of Vzz holds 1.25 electrons, and the two across it 1.96 each on average. These counts move charge from anions to cations, so they compare only between sites with like neighbours, and to about 0.03 electron. In our tests such counts followed large changes of a gradient, but not always those of about 10%.", "The remaining notes are on the crystal's structure and ground state.", "Its volume ends 8% smaller and its cell's a ends 7% shorter than in the measured structure from which it began. The calculation leaves out thermal and zero-point expansion."]}, "run_times": {"this_property": ["r²SCAN+rVV10 single point with electric field gradients (50 atoms, 80 k-points): 35 s on 16 vCPUs (Intel Xeon).", "r²SCAN+rVV10 single point (50 atoms, 80 k-points): 28 s on 16 vCPUs (AMD EPYC).", "Together these used 17 vCPU-minutes."]}}